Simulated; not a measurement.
{"formula": "MnRhPt2", "space_group": "P4/mmm", "property": "orbital make-up of the electronic states", "method": {"name": "r²SCAN, with Löwdin's projections of the states", "program": "our DFT code", "known_error": "In our tests on 61 crystals, our DFT code and VASP agreed within 0.05 eV on a centre and 1 point on a share nine times in ten, but another choice of orbitals often changes a share by 10 to 60% of itself, and typically moves a centre by 0.1 eV, or by 0.3 for an early metal's d and 0.7 for a metal's p."}, "notes": ["Our DFT code projects the states on free atoms' orbitals, made orthogonal by Löwdin's method, and our own script averages over energy, so counts and shares are approximate.", "A shell's centre is the mean energy of the middle 80% of its filled states, over all its element's atoms, and its marks are the means around their 10% and 90% points. Its count includes its share of the bonds, so a formally empty shell has one too.", "Energies are from the Fermi level, and states are counted down to −12 eV. A shell may have gaps between its marks, so its centre is a mean and needn't be a level. Weight in a distant band can pull a mark far out, and the centre too.", "Densities of states are of both spins, and are converged to about 5%, except beside narrow peaks and in dips. Those at the Fermi level are averaged over about 0.1 eV, so beside a steep edge they take in its tail.", "The rest of the states lies in shells that aren't named, such as most elements' outer s, or in no orbital, as between the atoms. Most metals' empty p shells aren't projected on, so their neighbours' counts and shares take in part of that weight.", "These states are calculated without spin–orbit coupling, which would split Pt 5d.", "The remaining notes are on the crystal's structure and ground state.", "r²SCAN can give a metal moments that are too large, or that the real one lacks, and can choose the wrong order."], "structure": {"cell": {"a": 3.858, "c": 3.909}, "sites": [["Mn", "1a", 0, 0, 0], ["Rh", "1c", 0.5, 0.5, 0], ["Pt", "2e", 0, 0.5, 0.5]], "relaxed_in": "r²SCAN", "starting_structure": "a calculated one from the Open Quantum Materials Database"}, "values": {"filled_shells": {"Mn 3d": {"electrons_per_atom": 5.5, "centre_eV": -2.91, "lower_mark_eV": -5.3, "upper_mark_eV": -1.0}, "Rh 4d": {"electrons_per_atom": 8.3, "centre_eV": -2.55, "lower_mark_eV": -5.5, "upper_mark_eV": -0.6}, "Pt 5d": {"electrons_per_atom": 8.9, "centre_eV": -3.71, "lower_mark_eV": -5.9, "upper_mark_eV": -1.1}}, "states_at_the_fermi_level_per_eV_per_atom": 0.76, "mean_states_per_eV_per_atom_in_ranges_from_the_fermi_level": {"−1.5 to 0 eV": 1.2, "−0.3 to 0 eV": 0.74, "0 to 0.3 eV": 0.88, "0 to 1.5 eV": 0.5}, "shares_at_the_fermi_level_percent": {"Pt 5d": 41, "Rh 4d": 35, "Mn 3d": 9, "the rest": 15}, "states_at_the_fermi_level_per_eV_per_atom_of_its_element": {"Mn 3d": 0.28, "Rh 4d": 1.07, "Pt 5d": 0.62}}, "ground_state": {"method": "r²SCAN", "program": "our DFT code", "energy_above_hull_meV_per_atom": 10, "magnetic_order": "antiferromagnetic"}, "notes_on_the_results": {"notes": ["Within 1.5 eV of the Fermi level the density of states, per eV and atom and averaged over about 0.1 eV, is highest (1.71) at −1.15 eV. Within 1.5 eV of the Fermi level it is lowest (0.13) at the upper end of that range."]}, "run_times": {"this_property": ["Our DFT code, r²SCAN single point with density of states (8 atoms, 405 k-points, 2,601-point k-mesh for the density of states, spin-polarised): 18 s on 16 vCPUs (AMD EPYC)."]}}